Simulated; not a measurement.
{"property": "binding energies and charge levels of a defect pair", "host": "hexagonal La₂O₃", "formula": "La2O3", "space_group": "P-3m1", "defect": "a vacancy of La next to an interstitial H", "symbol": "v_La–H_i", "method": "The defects' values and the gaps are calculated by DFT, and not measured. The main ones are the hybrid HSE06's, with PBE0's and r²SCAN's beside them where those were obtained. The program is the DFT code, a plane-wave PAW code, at 420 eV, with one mean-value k-point in each supercell. In every functional the cell is held at r²SCAN's lattice, and the host's sites and the distances between them are r²SCAN's. At each charge r²SCAN relaxed many starts in the small cell (sites, bonds made or broken, spins and random moves), and the best of those in the main cell. HSE06 then relaxed the best few at the charges that might be stable, with further starts where a carrier might settle on one atom. PBE0, whose gap is wider, relaxed HSE06's lowest states again. Charged cells have Kumagai and Oba's correction (Phys. Rev. B 89, 195205), by our own code, with the static permittivity. Band edges are the perfect crystal's in the same functional, a hybrid's from a coarse mesh plus r²SCAN's change to a fine one, and they aren't shifted to the measured gap. As a check of the size, r²SCAN's lowest structures were relaxed again in the large cell. There is no spin–orbit coupling, dispersion term or vibrational energy. Each run's spin is collinear and fixed. Open shells with no net spin were tried only on dangling bonds in a covalent crystal, or where some moments had turned over by themselves. Holes on separate anions were mostly tried only with parallel spins, so their net spin is undecided.", "known_error": "Against 60 measured levels of pairs, most of them in Si and none a deep one in an oxide, this method's HSE06 missed by 0.09 eV on average and by at most 0.42, so close levels or spins may be in the wrong order, and 14 of the 60 came out metastable or at or beyond a band's edge. Against 18 measured binding energies HSE06 missed by 0.21 eV on average and by at most 0.74, nearly always binding too strongly. Other functionals' values weren't checked against measurements. Levels in wide-gap oxides and nitrides are probably less sure, since they move with the share of exact exchange. The large cell moved about 95% of r²SCAN's levels and bindings by 0.09 eV or less, though it tends to move a layered host's further. Searching 61 defects again, with three times the random moves, found a lower state in HSE06 for 5 of them, by 0.2 to 0.5 eV, and at 7 of 183 stable charges.", "definitions": "The two parts are nearest neighbours of their kinds of site, and an interstitial lies beside its partner or on an atom beside it. A binding energy is the separate parts' energy less the pair's, so it's positive where they attract. At a fixed charge the parts share it in the cheapest way that their counted states allow, which may leave a hole (h⁺) or an electron (e⁻) to the crystal. At a given Fermi level each has its own stable charge, and electrons come and go at that level. A neutral defect is the lowest of its neutral state and its charged ones with their carriers given to the crystal, at the band's edge or self-trapped. Each charge has the lowest sites, shape and spin that were found for it, so a level may join states on unlike sites. Levels are thermodynamic. Stable charges, structures and unlabelled values are HSE06's. A level at or just beyond an edge is of a localised state, and may lie inside the real gap, above all where HSE06's is too narrow. Another functional's values are for the same charges, from its own valence band, and may lie outside its own gap. They're left out where no such state was obtained in it, or its lowest isn't counted. A state isn't counted if a carrier has over 30% of its weight spread on the far half of the atoms, so shallow, hydrogen-like levels are missing, and such a donor or acceptor shows as charged across the gap. Nor is one in which the host breaks down at an extreme charge, by joining its anions with more holes than the parts bring or by further atoms leaving their sites, though most that have a milder charge's shape do count, as do most pairs with v_O at +2. Such states weren't searched in full. A state's energy is its cell's less the perfect cell's, with its electrons exchanged at the valence band's top and no reservoir for its atoms. Its nearest atoms are in Å from its middle. An atom's moment is the spin in its share of the cell, which can be a neighbour's dangling bond's. A small v is a vacancy.", "notes_with_values_in_HSE06_unless_they_name_another_method": ["Some of these results are doubtful; see the notes after them."], "band_gap_eV": {"HSE06": 5.31, "PBE0": 6.05, "r2SCAN": 4.23}, "binding_energies": {"at_fixed_charge": [{"reaction": "v_La(0) + H_i(+1) → v_La–H_i(+1)", "binding_eV": {"HSE06": 1.08, "PBE0": 1.1, "r2SCAN": 1.17, "r2SCAN_in_the_large_cell": 1.17}}, {"reaction": "v_La(-1) + H_i(+1) → v_La–H_i(0)", "binding_eV": {"HSE06": 1.18, "PBE0": 1.2, "r2SCAN": 1.34, "r2SCAN_in_the_large_cell": 1.37}}, {"reaction": "v_La(-3) + H_i(+1) → v_La–H_i(-2)", "binding_eV": {"HSE06": 1.38, "PBE0": 1.4, "r2SCAN": 1.46, "r2SCAN_in_the_large_cell": 1.46}}, {"reaction": "v_La(-3) + H_i(-1) → v_La–H_i(-4)", "binding_eV": {"HSE06": -0.17, "PBE0": -0.18, "r2SCAN": -0.16, "r2SCAN_in_the_large_cell": -0.22}}], "by_fermi_level_in_HSE06": [{"fermi_level": "the host's own trapped hole's", "reaction": "v_La(0) + H_i(+1) → v_La–H_i(+1)", "binding_eV": {"HSE06": 1.08}}, {"fermi_level": "mid-gap", "reaction": "v_La(-3) + H_i(+1) → v_La–H_i(-2)", "binding_eV": {"HSE06": 1.38}}, {"fermi_level": "the conduction band's bottom", "reaction": "v_La(-3) + H_i(-1) → v_La–H_i(-4)", "binding_eV": {"HSE06": -0.17}}], "between_neutral_defects_in_HSE06": {"binding_eV": {"HSE06": 5.05}, "with_their_carriers_in_the_crystal": []}}, "stable_charges_in_HSE06": [1, 0, -2, -4], "charge_transition_levels": [{"transition": "(+1/0)", "above_valence_band_eV": {"HSE06": 0.98, "PBE0": 1.36, "r2SCAN": 0.27, "r2SCAN_in_the_large_cell": 0.28}, "below_conduction_band_in_HSE06_eV": 4.33}, {"transition": "(0/-2)", "above_valence_band_eV": {"HSE06": 1.44, "PBE0": 1.82, "r2SCAN": 0.65, "r2SCAN_in_the_large_cell": 0.65}, "below_conduction_band_in_HSE06_eV": 3.87}, {"transition": "(-2/-4)", "above_valence_band_eV": {"HSE06": 4.11, "PBE0": 4.5, "r2SCAN": 3.36, "r2SCAN_in_the_large_cell": 3.39}, "below_conduction_band_in_HSE06_eV": 1.19}], "levels_of_metastable_charges_between": [{"transition": "(0/-1)", "above_valence_band_eV": {"HSE06": 1.98, "r2SCAN": 1.02}, "below_conduction_band_in_HSE06_eV": 3.32}, {"transition": "(-1/-2)", "above_valence_band_eV": {"HSE06": 0.89, "r2SCAN": 0.27}, "below_conduction_band_in_HSE06_eV": 4.41}, {"transition": "(-2/-3)", "above_valence_band_eV": {"HSE06": 5.07, "r2SCAN": 4.25}, "below_conduction_band_in_HSE06_eV": 0.23}, {"transition": "(-3/-4)", "above_valence_band_eV": {"HSE06": 3.16, "r2SCAN": 2.47}, "below_conduction_band_in_HSE06_eV": 2.15}], "parts_alone": {"v_La": {"stable_charges_in_HSE06": [0, -1, -3], "charge_transition_levels": [{"transition": "(0/-1)", "above_valence_band_eV": {"HSE06": 1.08, "PBE0": 1.46, "r2SCAN": 0.44, "r2SCAN_in_the_large_cell": 0.48}, "below_conduction_band_in_HSE06_eV": 4.23}, {"transition": "(-1/-3)", "above_valence_band_eV": {"HSE06": 1.54, "PBE0": 1.91, "r2SCAN": 0.71, "r2SCAN_in_the_large_cell": 0.69}, "below_conduction_band_in_HSE06_eV": 3.77}], "levels_of_metastable_charges_between": [{"transition": "(-1/-2)", "above_valence_band_eV": {"HSE06": 2.1, "PBE0": 2.47, "r2SCAN": 1.03, "r2SCAN_in_the_large_cell": 0.99}, "below_conduction_band_in_HSE06_eV": 3.21}, {"transition": "(-2/-3)", "above_valence_band_eV": {"HSE06": 0.98, "PBE0": 1.36, "r2SCAN": 0.39, "r2SCAN_in_the_large_cell": 0.39}, "below_conduction_band_in_HSE06_eV": 4.33}]}, "H_i": {"stable_charges_in_HSE06": [1, -1], "charge_transition_levels": [{"transition": "(+1/-1)", "above_valence_band_eV": {"HSE06": 3.34, "PBE0": 3.72, "r2SCAN": 2.55, "r2SCAN_in_the_large_cell": 2.55}, "below_conduction_band_in_HSE06_eV": 1.97}], "levels_of_metastable_charges_between": [{"transition": "(+1/0)", "above_valence_band_eV": {"HSE06": 4.95, "r2SCAN": 3.93}, "below_conduction_band_in_HSE06_eV": 0.35}, {"transition": "(0/-1)", "above_valence_band_eV": {"HSE06": 1.73, "r2SCAN": 1.16}, "below_conduction_band_in_HSE06_eV": 3.58}]}}, "states": [{"method": "HSE06", "charge": 1, "stable_for_fermi_levels_eV": [0.0, 0.98], "net_spin_μB": 1, "structure": "One O lies between the sites, with 1 O at 1.32 Å and 2 La at 2.63 to 2.87 Å. One H lies between the sites, with 1 O at 0.96 Å. A 7-fold site of La is empty, 1.69 Å from the O and 1.14 Å from the H. A 4-fold site of O is empty, 1.90 Å from the O and 3.06 Å from the H. The two empty sites are 2.37 Å apart. Those two atoms are 2.80 Å apart. Of the host's other atoms, these have drawn together: O–La from 3.67 to 2.80 Å. Its largest moments, in μB, are 0.56 on O and 0.40 on O.", "energy_eV": {"HSE06": 6246.707}, "of_which_Kumagai_Oba_correction_eV": -0.169, "nearest_atoms": ["O -0.01 1.07 0.71", "H -0.72 -1.47 -0.23", "O -0.63 -2.38 -0.53", "O -0.61 1.93 1.51", "La 3.41 -0.46 0.21", "O -2.71 0.88 -0.66", "La 1.41 3.21 0.15", "O 3.10 -0.27 -2.17", "O 1.37 2.87 -2.20", "La 1.38 0.82 -3.31", "O 3.09 1.77 1.41", "La 1.45 0.65 3.15", "O -2.85 -1.65 1.76", "La -2.63 -3.77 0.11", "O 1.71 -1.56 1.69", "La -0.64 -2.63 -3.09", "La 1.39 -3.73 0.12", "O -0.61 -0.32 -3.16", "O -0.62 -0.31 3.68", "La -2.65 3.06 -0.01", "O -0.62 4.20 -0.54", "La -0.69 -2.59 3.04", "O -2.53 -3.76 -2.30", "La -2.67 0.67 3.08", "O 1.28 -3.74 -2.29", "O 1.31 2.99 3.67"], "next_state_found": {"method": "HSE06", "higher_by_eV": {"HSE06": 0.08}, "net_spin_μB": 1, "structure": "One O lies between the sites, with 1 O at 1.32 Å and 2 La at 2.64 to 2.88 Å. One H lies between the sites, with 1 O at 0.96 Å. A 7-fold site of La is empty, 1.67 Å from the O and 1.25 Å from the H. A 4-fold site of O is empty, 1.88 Å from the O and 3.10 Å from the H. The two empty sites are 2.37 Å apart. Those two atoms are 2.14 Å apart. Of the host's other atoms, these have drawn together: La–O from 3.67 to 2.84 Å. Its largest moments, in μB, are 0.54 on O and 0.41 on O."}}, {"method": "HSE06", "charge": 0, "stable_for_fermi_levels_eV": [0.98, 1.44], "net_spin_μB": 0, "structure": "One O lies between the sites, with 1 O at 1.46 Å and 2 La at 2.45 to 2.56 Å. One H lies between the sites, with 1 O at 0.97 Å. A 7-fold site of La is empty, 1.85 Å from the O and 1.24 Å from the H. A 4-fold site of O is empty, 1.92 Å from the O and 2.94 Å from the H. The two empty sites are 2.37 Å apart. Those two atoms are 2.12 Å apart. Of the host's other atoms, these have drawn together: La–O from 3.67 to 2.80 Å.", "energy_eV": {"HSE06": 6247.688}, "of_which_Kumagai_Oba_correction_eV": 0, "nearest_atoms": ["O 0.73 -0.08 0.81", "H -0.77 -1.14 -0.26", "O -0.95 -2.03 -0.59", "O 1.16 -1.21 1.63", "La 3.09 -0.02 0.14", "O -3.03 1.24 -0.69", "La 0.96 3.59 0.16", "La 0.96 1.23 3.00", "O 1.00 3.24 -2.23", "O 2.81 0.15 -2.22", "La 1.06 1.21 -3.36", "La 1.05 -3.41 0.03", "O 2.85 2.29 1.41", "O -3.17 -1.32 1.70", "La -0.98 -2.24 -3.13", "O -0.88 2.73 1.60", "La -2.98 -3.35 0.07", "O -0.94 0.07 -3.23", "O -0.99 0.10 3.66", "La -1.08 -2.18 3.00", "O 3.01 -2.26 -0.60", "O 0.97 -3.35 -2.37", "O 2.97 0.06 3.69", "O -2.88 -3.34 -2.35", "O -0.97 -4.43 1.47", "La -2.96 1.19 3.02"], "next_state_found": {"method": "HSE06", "higher_by_eV": {"HSE06": 0.06}, "net_spin_μB": 0, "structure": "One O lies between the sites, with 1 O at 1.46 Å and 2 La at 2.41 to 2.51 Å. One H lies between the sites, with 1 O at 0.96 Å. A 7-fold site of La is empty, 1.95 Å from the O and 1.15 Å from the H. A 4-fold site of O is empty, 1.91 Å from the O and 3.05 Å from the H. The two empty sites are 2.37 Å apart. Those two atoms are 3.04 Å apart. Of the host's other atoms, these have drawn together: O–La from 3.67 to 2.77 Å."}}, {"method": "HSE06", "charge": -1, "stable_for_fermi_levels_eV": null, "net_spin_μB": 1, "structure": "One O lies between the sites, with 4 La at 2.36 to 2.57 Å and 3 O at 2.40 to 2.93 Å. One H lies between the sites, with 1 O at 0.96 Å. A 7-fold site of La is empty, 3.54 Å from the O and 1.13 Å from the H. A 4-fold site of O is empty, 1.11 Å from the O and 2.32 Å from the H. The two empty sites are 2.45 Å apart. Those two atoms are 3.40 Å apart. Its largest moments, in μB, are 0.69 on O and 0.28 on O.", "energy_eV": {"HSE06": 6249.671}, "of_which_Kumagai_Oba_correction_eV": 0.298}, {"method": "HSE06", "charge": -2, "stable_for_fermi_levels_eV": [1.44, 4.11], "net_spin_μB": 0, "structure": "One H lies between the sites, with 1 O at 0.96 Å. A 7-fold site of La is empty, 1.18 Å from the H. Of the host's other atoms, these have drawn together: La–O from 3.67 to 2.66 Å.", "energy_eV": {"HSE06": 6250.563}, "of_which_Kumagai_Oba_correction_eV": 0.677, "nearest_atoms": ["H 0.48 0.28 -0.20", "O 1.27 0.74 -0.49", "O -0.47 -2.66 -0.57", "O -2.53 0.93 -0.57", "O 1.78 -1.54 1.78", "O -0.43 2.37 1.76", "O -2.69 -1.59 1.83", "La 1.52 0.88 -3.01", "La 3.45 -0.34 0.23", "La 1.42 3.17 0.22", "O -0.48 -0.27 -3.17", "La 1.50 0.88 3.17", "O -0.48 -0.23 3.78", "O 3.41 -0.25 -2.19", "O 1.50 3.08 -2.22", "La -0.51 -2.50 3.12", "La -2.46 0.86 3.16", "O 3.34 1.94 1.64"], "next_state_found": {"method": "HSE06", "higher_by_eV": {"HSE06": 0.13}, "net_spin_μB": 0, "structure": "One H lies between the sites, with 1 O at 0.97 Å. A 7-fold site of La is empty, 1.76 Å from the H. Of the host's other atoms, these have drawn together: O–La from 3.67 to 2.64 Å."}}, {"method": "HSE06", "charge": -3, "stable_for_fermi_levels_eV": null, "net_spin_μB": 1, "structure": "One H lies between the sites, with 1 O at 0.96 Å. A 7-fold site of La is empty, 1.07 Å from the H. Of the host's other atoms, these have drawn together: La–O from 3.67 to 2.67 Å. Its largest moments, in μB, are 0.11 on La and 0.10 on La.", "energy_eV": {"HSE06": 6255.635}, "of_which_Kumagai_Oba_correction_eV": 1.139}, {"method": "HSE06", "charge": -4, "stable_for_fermi_levels_eV": [4.11, 5.31], "net_spin_μB": 0, "structure": "One H lies between the sites, with 5 La at 2.44 to 2.83 Å and 7 O at 2.50 to 2.89 Å. A 7-fold site of La is empty, 2.90 Å from the H. Of the host's other atoms, these have drawn together: La–O from 3.67 to 2.57 Å.", "energy_eV": {"HSE06": 6258.792}, "of_which_Kumagai_Oba_correction_eV": 1.782, "nearest_atoms": ["H 0.98 -0.56 -0.92", "La -0.88 -1.67 -2.04", "La 1.04 1.62 -2.05", "O 3.10 0.58 -1.58", "O 1.02 -2.98 -1.59", "La 2.90 -1.69 -2.14", "O -3.07 1.79 0.12", "O -1.02 -1.95 0.24", "O 1.20 1.87 0.24", "O 3.07 -1.79 0.26", "La 2.86 0.49 0.86", "O -1.03 0.63 -2.49", "La 0.99 -2.77 0.86", "O 1.24 -0.73 -3.79", "O -3.23 -0.71 2.53", "O 1.26 -0.77 2.52", "O -0.99 3.21 2.52", "O -0.97 0.61 4.46", "La -0.96 -1.67 3.82", "La -2.95 1.73 3.87", "La 1.01 1.73 3.86"], "next_state_found": {"method": "HSE06", "higher_by_eV": {"HSE06": 0.18}, "net_spin_μB": 0, "structure": "One H lies between the sites, with 6 O at 2.48 to 2.57 Å and 6 La at 2.58 to 2.71 Å. A 7-fold site of La is empty, 4.84 Å from the H. Of the host's other atoms, these have drawn together: La–O from 3.67 to 2.60 Å."}}], "search": {"charges_tried": [-6, -5, -4, -3, -2, -1, 0, 1, 2], "r2SCAN_relaxations_in_the_small_cell": 593, "r2SCAN_relaxations_in_the_main_cell": 57, "HSE06_relaxations": 36}, "host_crystal": {"lattice": "relaxed in r²SCAN", "primitive_cell_Å": ["3.9357 0.0000 0.0000", "-1.9679 3.4085 0.0000", "0.0000 0.0000 6.1240"], "atoms_Å": ["La 0.0000 2.2723 1.5072", "La 1.9679 1.1362 4.6168", "O 0.0000 0.0000 0.0000", "O 0.0000 2.2723 3.9570", "O 1.9679 1.1362 2.1670"], "static_permittivity_in_r2SCAN_xx_yy_zz": [25.8, 25.8, 26.6], "supercells": {"small": {"atoms": 70, "nearest_image_Å": 10.4}, "main": {"atoms": 120, "nearest_image_Å": 13.6, "matrix": [[2, 4, 0], [2, -2, 0], [-1, -2, -2]], "k_point": [0.397, -0.188, -0.208]}, "large": {"atoms": 240, "nearest_image_Å": 17}}}, "notes_on_the_results": {"notes_with_values_in_HSE06_unless_they_name_another_method": ["v_La–H_i(+1) has more of the host's atoms off their sites than at -2, so its further carriers may be held by the rearranged host as much as by the defect.", "v_La–H_i(0) has more of the host's atoms off their sites than at -2, so its further carriers may be held by the rearranged host as much as by the defect.", "v_La–H_i(+2) has a state in which atoms of the host have joined or left their sites to take the further holes, which isn't counted. It would lie under the less positive charges for a Fermi level below 1.02 eV.", "v_La(0) has more of the host's atoms off their sites than at -3, so its further carriers may be held by the rearranged host as much as by the defect.", "v_La(-1) has more of the host's atoms off their sites than at -3, so its further carriers may be held by the rearranged host as much as by the defect.", "v_La(+1) has a state in which atoms of the host have joined or left their sites to take the further holes, which isn't counted. It would lie under the less positive charges for a Fermi level below 1.19 eV.", "As the cell gives it, H_i would also take the charge -3 within 0.5 eV of the conduction band. That isn't counted, as those electrons may be the host's own, and so may those of any level as near to that band.", "H_i(-5) has a state in which atoms of the host have left their sites to take the further electrons, which isn't counted. It would lie under the more positive charges for a Fermi level above 5.16 eV.", "H_i(-4) has a state in which atoms of the host have left their sites to take the further electrons, which isn't counted. It would lie under the more positive charges for a Fermi level above 5.14 eV.", "In HSE06 the host traps a hole by itself, 0.28 eV from the band's edge, so a further one that a defect holds no more than 0.05 eV deeper isn't counted."]}, "run_times": ["search of many r²SCAN relaxations, four at a time, in the small cell, 14 runs (69 to 71 atoms): 1,487 to 3,243 s each on 16 vCPUs (AMD EPYC).", "r²SCAN relaxation, in the main cell, 58 runs: 55 to 606 s each on 8 vCPUs (AMD EPYC, Intel Xeon).", "HSE06 band edges, in the primitive cell (5 atoms): 10 s on 32 vCPUs (AMD EPYC).", "r²SCAN band edges, in the primitive cell, 2 runs (5 atoms): 4 to 11 s each on 32 vCPUs (AMD EPYC).", "HSE06 relaxation, in the main cell, 37 runs: 6 to 35 s each on one H100.", "HSE06 relaxation, in the main cell, which ended unfinished: 28 s on one H100.", "r²SCAN relaxation, in the large cell, 5 runs: 5 to 12 s each on one H100.", "PBE0 relaxation, in the main cell, 5 runs: 5 to 10 s each on one H100.", "PBE0 band edges, in the primitive cell (5 atoms): 8 s on 32 vCPUs (AMD EPYC)."]}